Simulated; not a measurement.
{"formula": "ZrGeTe4", "space_group": "Cmc2_1", "property": "relaxed structure and ground state", "method": {"name": "LAK", "program": "VASP 6.6.1", "in_general": "The crystal is relaxed with density functional theory in VASP, a plane-wave PAW code, using LAK, a meta-GGA functional, with spin. DFT starts from a learned potential's guess (PET-MAD or PET-OMat) where that lies near the starting structure, and from the starting structure too where the guess goes far. A few collinear magnetic orders are tried wherever a moment survives, and the relaxation keeps the starting symmetry unless such an order lowers it. All this is at 0 K, for perfectly ordered crystals, without zero-point energy, spin–orbit coupling, a Hubbard U or long-range dispersion forces. VASP gives the energies, forces and stresses, and our own optimiser moves the atoms and the cell, with the stress corrected for the finite cutoff.", "caveats": ["Spin–orbit coupling, which is left out, may narrow this gap. In our tests on 257 tellurides, pooled over methods from PBE and r²SCAN to hybrids and G₀W₀, it took 0.2 eV off the gap in the median, and up to 0.6."]}, "structure": {"cell": {"a": 4.098, "b": 17.274, "c": 11.383}, "sites": [["Zr", "4a", 0, 0.1557, 0], ["Ge", "4a", 0, 0.2727, 0.1921], ["Te", "4a", 0, 0.1256, 0.7268], ["Te", "4a", 0, 0.2267, 0.421], ["Te", "4a", 0, 0.3969, 0.6805], ["Te", "4a", 0, 0.4719, 0.468]], "relaxed_in": "LAK", "starting_structure": "a measured one from the Crystallography Open Database", "before_relaxation": {"space_group": "Cmc2_1", "cell": {"a": 3.979, "b": 15.93, "c": 10.996}, "sites": [["Zr", "4a", 0, 0.1516, 0], ["Ge", "4a", 0, 0.2722, 0.1904], ["Te", "4a", 0, 0.1187, 0.7267], ["Te", "4a", 0, 0.221, 0.4236], ["Te", "4a", 0, 0.4, 0.6875], ["Te", "4a", 0, 0.4846, 0.4709]]}}, "values": {"volume_Å3_per_atom": 33.58, "density_g_per_cm3": 5.56, "formation_energy_eV_per_atom": -0.524, "band_gap_eV": 0.68, "least_direct_gap_eV": 0.78, "magnetic_order": "none"}, "measured": ["Measured at 150 K: a = 3.979 Å, b = 15.930 Å and c = 10.996 Å (Lee et al., Acta Crystallographica E, 2007; COD 2215468). The relaxed volume is 15.6% larger. In the measured cell, the relaxed fractional coordinates put every atom within 0.21 Å of its measured place."], "notes_on_the_results": {"notes": ["Relaxed ZrGeTe₄: space group Cmc2_1, 12 atoms in the primitive cell, 33.58 Å³ per atom, 5.56 g/cm³", "Neighbours: Zr has 1 Ge at 2.98 Å and 7 Te at 3.02 to 3.15 Å. Ge has 3 Te (1 at 2.72 and 2 at 2.73 Å) and 1 Zr at 2.98 Å [GeTe₃, with angles of 93 and 97°]. Te1 has 2 Ge at 2.73 Å (97° apart) and 1 Zr at 3.15 Å. Te2 has 1 Ge at 2.72 Å and 2 Zr at 3.02 Å. Te3 has 1 Te at 2.74 Å and 2 Zr at 3.04 Å. Te4 has 1 Te at 2.74 Å and 2 Zr at 3.03 Å.", "The strongest bonds, judged by their lengths, form layers, and the shortest contact between those is Te–Te at 3.98 Å.", "DFT ends in this structure both from the starting structure and from a learned potential's guess.", "Formation energy: −0.524 eV per atom, from hcp Zr (space group P6_3/mmc), Ge (space group Fd-3m) and trigonal Te (space group P3_121).", "Magnetism: no moments survive from a start with parallel spins.", "Band gap (LAK): 0.68 eV, indirect, from the zone-boundary point k = (0, 1, 0) to the zone-boundary point k = (0, 0, 0.5). The least direct gap is 0.78 eV, at the zone-boundary point k = (0, 1, 0). Spin–orbit coupling, which is left out, may narrow this gap. In our tests on 257 tellurides, pooled over methods from PBE and r²SCAN to hybrids and G₀W₀, it took 0.2 eV off the gap in the median, and up to 0.6. Here k is in the reciprocal axes of the conventional cell."]}, "run_times": {"this_calculation": ["VASP, LAK single point, 4 runs (12 atoms): from 4.7 min (20 k-points, spin-polarised, light settings) to 15 min (80 k-points) on 4 vCPUs (AMD EPYC), summing to 43 min.", "The learned potential PET-OMat, finite-difference Hessian to precondition DFT's relaxation, 4 runs (12 atoms): 10 to 12 s each on 4 vCPUs (AMD EPYC), summing to 44 s.", "VASP, LAK relaxation, 4 runs (12 atoms): from 4.2 min (20 k-points, 3 steps) to 11 min (81 k-points, 4 steps) on 16 vCPUs, summing to 30 min.", "VASP, LAK single point with band energies (12 atoms, 81 k-points, bands at 149 k-points): 11 min on 16 vCPUs (AMD EPYC).", "Together these used 14 vCPU-hours."]}}